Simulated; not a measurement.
{"material": "amorphous Hf₅₅Sr₄₅ oxide", "family": "amorphous high-κ oxides", "design": {"base": "Hf", "second": "Sr", "second_percent": 45, "third": null, "third_percent": 0, "fourth": null, "fourth_percent": 0, "nitrogen": 0}, "nominal_atomic_percent": {"Hf": 21.57, "O": 60.78, "Sr": 17.65}, "method": "One cell of this glass, which learned potentials quenched from the melt and DFT then relaxed. One cell's values scatter about the glass's. Springs kept the hot anions from pairing. So fast a quench leaves more disorder than a real glass has, and the composition may really crystallise or unmix. VASP then calculated the cells in r²SCAN+rVV10 at one k-point, without spin. A cell counts as relaxed if no force is over 0.15 eV/Å. A learned potential proposes how the ions follow a strain or a field, and directions in which it slides are pinned. That can leave one cell's modulus a fifth too high. The moduli are Voigt's averages, an upper bound. Neighbours are counted within 1.32 times the cation's usual distance to its three nearest anions, and their means are over the cations. The mean bond length averages each kind of bond's median. The formation energy is from the elements' crystals and molecules, whose runs had their own cutoff and k-meshes, with no correction. The electrons' responses are plain r²SCAN's. The spectrum is of independent electrons on a finer mesh, with the empty bands raised by HSE06's shift. Tauc's line is fitted where α is 30,000 to 200,000 per cm, and no gap is given where it ends well below the cells' lowest transitions. The index is at 633 nm, from ε∞ in a finite field, with that spectrum's dispersion.", "check_against_measurements": {"summary": "Against measurements on dense films and bulk glasses of oxides and oxynitrides, this method's mean error, and its root-mean-square error in a change, were: density 1% low and 5% (45 cases); Young's modulus 18% low and 21% (29 cases); index 1% high and 3% (34 cases); dielectric constant κ 3% low and 37% (76 cases); Tauc gap 13% low and 23% (31 cases, and 1 with no value). Over amorphous materials of all sorts, they were 1% high and 2% for 50 bond lengths, and 1% high and 13% for 53 coordination numbers. No formation energy or thermal conductivity was compared.", "properties": {"density": {"bar": "met", "least_change_taken_as_resolved": "12%"}, "Young's modulus": {"bar": "missed, with an error in a change of 21% (23% among films), against a bar of 11% and 64% for predicting no change", "least_change_taken_as_resolved": "26%"}, "refractive index": {"bar": "missed, with an error in a change of 4.1% among films, against a bar of 3.5% and 19% for predicting no change", "least_change_taken_as_resolved": "7%"}, "dielectric constant κ": {"bar": "missed, with an error in a change of 37% (45% among films), against a bar of 15% and 90% for predicting no change", "least_change_taken_as_resolved": "57%"}, "Tauc gap": {"bar": "missed, with an error in a change of 23%, against a bar of 9% and 39% for predicting no change", "least_change_taken_as_resolved": "26%"}, "mean bond length": {"bar": "missed, with an error in a change of 2.7% among films, against a bar of 2% and 22% for predicting no change", "least_change_taken_as_resolved": "4%"}, "mean coordination number": {"bar": "missed, with an error in a change of 13% (15% among films), against a bar of 10% and 69% for predicting no change", "least_change_taken_as_resolved": "17%"}}}, "atoms_in_the_cell": {"Hf": 22, "O": 62, "Sr": 18}, "density_g_per_cm3": 7.117, "youngs_modulus_gpa": 106.871, "mean_coordination": 6.2, "mean_bond_length_angstrom": 2.305, "formation_energy_ev_per_atom": -3.564, "static_dielectric_constant": 14.172, "refractive_index": 1.924, "tauc_gap_ev": 5.41, "bulk_modulus_gpa": 85.679, "shear_modulus_gpa": 41.355, "electronic_dielectric_constant": 3.597, "hse06_gap_between_levels_at_gamma_ev": 4.658, "failures": [], "structure_from_the_learned_potential": {"cubic_cell_side_angstrom": 11.517, "positions_angstrom": {"Hf": [[11.205, 7.87, 11.402], [4.074, 3.508, 4.576], [10.671, 1.606, 4.636], [3.041, 3.518, 8.233], [3.045, 6.239, 10.813], [1.94, 0.923, 10.921], [4.341, 9.655, 0.135], [10.649, 11.373, 0.464], [0.51, 6.107, 8.904], [4.022, 6.549, 5.885], [3.333, 9.543, 5.798], [8.459, 0.396, 2.587], [5.697, 4.219, 10.154], [6.866, 6.827, 4.565], [5.187, 0.655, 5.838], [9.34, 5.164, 11.437], [11.178, 3.23, 1.827], [2.742, 3.612, 1.164], [6.081, 4.456, 6.937], [0.231, 8.259, 6.153], [8.036, 2.222, 11.3], [5.296, 9.47, 3.165]], "O": [[4.361, 3.631, 2.499], [2.793, 2.859, 6.289], [10.412, 5.079, 1.655], [10.821, 2.065, 6.55], [2.947, 9.645, 3.812], [7.522, 5.786, 3.005], [1.542, 9.819, 6.747], [3.278, 1.716, 0.697], [11.479, 0.517, 10.227], [9.676, 10.313, 2.187], [8.592, 0.342, 0.355], [6.682, 0.23, 7.085], [0.988, 2.877, 0.189], [3.085, 8.22, 11.099], [7.691, 2.192, 2.008], [1.532, 3.246, 2.702], [3.723, 11.401, 6.889], [7.108, 8.619, 3.684], [5.287, 10.322, 5.044], [5.119, 6.111, 10.794], [11.302, 6.479, 7.014], [10.168, 5.276, 9.61], [9.343, 7.17, 0.313], [7.983, 4.187, 6.386], [8.645, 7.151, 5.287], [10.493, 1.325, 2.245], [4.282, 10.749, 1.773], [10.335, 9.608, 6.371], [1.058, 11.315, 1.019], [6.745, 5.171, 8.758], [4.758, 7.55, 4.162], [9.856, 3.134, 0.112], [8.081, 8.544, 8.223], [4.275, 1.455, 4.131], [10.589, 3.451, 3.922], [8.778, 0.91, 4.562], [6.761, 10.948, 2.55], [10.22, 9.65, 11.119], [0.848, 6.194, 10.963], [6.157, 6.586, 6.541], [5.428, 8.399, 1.393], [2.459, 6.6, 8.909], [0.028, 7.825, 4.289], [0.438, 8.181, 1.6], [6.031, 2.276, 10.964], [5.886, 9.9, 10.479], [2.864, 5.192, 4.69], [5.498, 4.975, 4.829], [1.128, 4.271, 8.213], [4.041, 5.091, 7.271], [3.211, 10.958, 10.393], [2.307, 1.798, 9.081], [0.088, 8.158, 9.277], [7.473, 4.426, 11.383], [5.138, 3.087, 8.472], [4.25, 8.362, 7.135], [8.612, 1.957, 9.442], [2.969, 5.649, 1.248], [5.708, 2.69, 5.817], [2.306, 7.626, 5.673], [3.49, 4.143, 10.414], [0.736, 0.487, 4.546]], "Sr": [[9.889, 9.905, 8.739], [5.288, 0.539, 9.227], [2.492, 0.549, 2.881], [7.906, 3.664, 3.975], [1.452, 0.765, 6.91], [0.277, 9.95, 3.243], [11.012, 2.791, 9.432], [5.388, 1.444, 1.798], [8.799, 6.292, 7.513], [2.185, 7.188, 3.131], [0.746, 4.463, 5.688], [8.34, 1.93, 7.109], [5.971, 7.717, 8.812], [2.401, 9.062, 8.909], [5.463, 5.923, 1.75], [7.792, 9.33, 0.576], [9.681, 7.102, 2.979], [7.919, 9.605, 5.948]]}}, "structure_relaxed_by_dft": {"cubic_cell_side_angstrom": 11.487, "positions_angstrom": {"Hf": [[11.179, 7.851, 11.355], [4.07, 3.5, 4.555], [10.626, 1.582, 4.627], [3.036, 3.504, 8.215], [3.028, 6.221, 10.776], [1.925, 0.919, 10.9], [4.324, 9.635, 0.136], [10.613, 11.335, 0.456], [0.509, 6.087, 8.871], [4.007, 6.54, 5.884], [3.337, 9.525, 5.779], [8.437, 0.376, 2.581], [5.69, 4.205, 10.126], [6.843, 6.815, 4.558], [5.165, 0.663, 5.829], [9.322, 5.144, 11.422], [11.147, 3.218, 1.841], [2.735, 3.6, 1.155], [6.068, 4.442, 6.926], [0.241, 8.234, 6.126], [8.011, 2.227, 11.29], [5.275, 9.455, 3.15]], "O": [[4.366, 3.631, 2.481], [2.795, 2.838, 6.267], [10.398, 5.075, 1.671], [10.781, 2.061, 6.542], [2.93, 9.619, 3.794], [7.502, 5.778, 2.986], [1.535, 9.797, 6.724], [3.281, 1.708, 0.686], [11.436, 0.501, 10.185], [9.647, 10.26, 2.181], [8.567, 0.34, 0.362], [6.657, 0.226, 7.074], [0.988, 2.861, 0.192], [3.078, 8.197, 11.066], [7.685, 2.187, 2.007], [1.54, 3.225, 2.712], [3.707, 11.368, 6.89], [7.096, 8.602, 3.67], [5.269, 10.302, 5.035], [5.107, 6.089, 10.768], [11.275, 6.46, 6.987], [10.147, 5.261, 9.59], [9.315, 7.148, 0.315], [7.968, 4.181, 6.369], [8.632, 7.125, 5.273], [10.468, 1.304, 2.26], [4.258, 10.727, 1.773], [10.316, 9.604, 6.328], [1.055, 11.29, 1.011], [6.743, 5.163, 8.739], [4.747, 7.551, 4.175], [9.84, 3.126, 0.127], [8.074, 8.534, 8.205], [4.267, 1.446, 4.111], [10.551, 3.436, 3.917], [8.736, 0.883, 4.56], [6.733, 10.912, 2.542], [10.18, 9.62, 11.082], [0.849, 6.165, 10.929], [6.14, 6.578, 6.532], [5.403, 8.367, 1.39], [2.458, 6.594, 8.868], [0.038, 7.786, 4.261], [0.463, 8.181, 1.57], [6.008, 2.271, 10.947], [5.877, 9.878, 10.455], [2.863, 5.18, 4.679], [5.494, 4.974, 4.82], [1.129, 4.257, 8.183], [4.031, 5.066, 7.252], [3.203, 10.927, 10.367], [2.283, 1.796, 9.061], [0.091, 8.145, 9.246], [7.451, 4.417, 11.365], [5.142, 3.07, 8.439], [4.229, 8.341, 7.132], [8.584, 1.965, 9.427], [2.955, 5.635, 1.242], [5.704, 2.688, 5.785], [2.292, 7.615, 5.657], [3.475, 4.132, 10.366], [0.734, 0.485, 4.546]], "Sr": [[9.879, 9.919, 8.706], [5.279, 0.532, 9.208], [2.472, 0.555, 2.876], [7.877, 3.665, 3.961], [1.432, 0.753, 6.91], [0.283, 9.917, 3.235], [10.985, 2.78, 9.393], [5.375, 1.439, 1.796], [8.779, 6.281, 7.507], [2.184, 7.153, 3.11], [0.736, 4.443, 5.661], [8.311, 1.921, 7.098], [5.955, 7.707, 8.803], [2.397, 9.054, 8.884], [5.457, 5.898, 1.73], [7.769, 9.278, 0.565], [9.645, 7.109, 2.966], [7.892, 9.595, 5.932]]}}, "run_times": ["melt and quench on the learned potential PET-MAD-S 1.6 (with VASP's single points, to correct its pressure), 6 runs (102 atoms): 7,573 to 14,266 s each on 4 vCPUs (AMD EPYC).", "r²SCAN+rVV10 relaxation in VASP, 6 runs (102 atoms): 476 to 3,308 s each on 16 vCPUs (AMD EPYC, Intel Xeon).", "r²SCAN response to a field in VASP, 4 runs (102 atoms): 939 to 2,417 s each on 16 vCPUs (AMD EPYC, Intel Xeon).", "r²SCAN+rVV10 force constants in VASP, 4 runs (102 atoms): 821 to 1,479 s each on 16 vCPUs (AMD EPYC).", "r²SCAN+rVV10 elastic constants in VASP, 6 runs (102 atoms): 1,152 to 2,252 s each on 16 vCPUs (AMD EPYC).", "HSE06 levels in VASP, 4 runs (102 atoms): 318 to 420 s each on 16 vCPUs (AMD EPYC).", "r²SCAN optical spectrum in VASP, 4 runs (102 atoms): 545 to 1,596 s each on 16 vCPUs (AMD EPYC, Intel Xeon)."]}